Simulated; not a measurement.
{"series": "Rh(Me-amd)* → Rh* + Me-amd* (Me-amd is N,N'-dimethylacetamidinate, C4H9N2), on the clean faces of conductors", "what_changes": "the face", "about": "These values are gathered from the members' own records, and the series may have further members that aren't given here. A pair of members is compared in the methods that have both. The methods disagree on it if two put it in opposite orders, each by more than any stated margin, and it's otherwise too close to tell if one is within that margin. Signs are counted likewise. A percentage is null where the mean size is within the margin. Agreement between methods doesn't show that they're right.", "quantities": [{"quantity": "the reaction's energy, in eV", "methods_and_checks": ["Plane-wave PAW DFT. rev-vdW-DF2 made the structures and vibrations, from starts that learned potentials proposed, and r²SCAN+rVV10, optB88-vdW and RPBE are single points on those structures. optB88-vdW is close kin to rev-vdW-DF2, so their agreement shows little, and RPBE has no dispersion, so it binds large fragments too weakly. A star marks what is adsorbed. Each fragment is alone in its cell on a clean face, where a film that grows is crowded and rough. Energies are electronic, with no zero-point energy unless they say so. Against 9 binding energies of H, O and small molecules on Ru, Rh and Ir, derived from measurements, the mean absolute error was 0.33 eV (29% of the mean size) in rev-vdW-DF2, 0.49 (43%) in r²SCAN+rVV10, 0.33 (29%) in optB88-vdW and 0.29 (25%) in RPBE. In rev-vdW-DF2, all of them were too strong. RPBE's error is mostly that of NH₃ and two alkanes, which it binds too weakly or not at all. In rev-vdW-DF2, 7 differences between them of over 0.2 eV (0.61 on average) were 25% off, and 100% had the right sign. So rev-vdW-DF2 missed our pass mark (0.2 eV and 25%, with differences under 50% off and 85% right in sign). Trends between faces are barely tested. No measured case had a halogen, a precursor or a large ligand, or was on Mo or a compound. In all 26 whole reactions that were checked against tabulated enthalpies (of metal halides, carbonyls and RuO₄), all four methods put the way from the gaseous precursor to the film too far uphill, by a mean 1.6 to 1.9 eV a molecule (47% to 57% of the mean size). Their spread doesn't show this error, and how it's shared among the steps is unknown."], "members": [{"member": "MnP-type RhSi(011)", "rev-vdW-DF2": 0.3, "r²SCAN+rVV10": 0.35, "optB88-vdW": 0.27, "RPBE": 0.14}, {"member": "Rh(111)", "rev-vdW-DF2": 0.04, "r²SCAN+rVV10": 0.08, "optB88-vdW": 0.03, "RPBE": -0.14}, {"member": "RhAl(110)", "rev-vdW-DF2": -0.09, "r²SCAN+rVV10": -0.06, "optB88-vdW": -0.11, "RPBE": -0.28}], "agreement": {"margin": 0.05, "all methods but RPBE": {"on_each_member's_sign": {"agree": 2, "disagree": 0, "too_close_to_tell": 1}, "on_each_pair's_order": {"agree": 3, "disagree": 0}}, "all methods": {"on_each_member's_sign": {"agree": 2, "disagree": 1}, "on_each_pair's_order": {"agree": 3, "disagree": 0}}, "r²SCAN+rVV10 against rev-vdW-DF2": {"on_each_member's_sign": {"agree": 2, "disagree": 0, "too_close_to_tell": 1}, "on_each_pair's_order": {"agree": 3, "disagree": 0}, "mean_difference": 0.04, "mean_absolute_difference_as_percent_of_the_mean_size": 27.9, "mean_absolute_difference_in_changes_between_members_as_percent_of_their_mean_size": 5.1}, "optB88-vdW against rev-vdW-DF2": {"on_each_member's_sign": {"agree": 2, "disagree": 0, "too_close_to_tell": 1}, "on_each_pair's_order": {"agree": 3, "disagree": 0}, "mean_difference": -0.02, "mean_absolute_difference_as_percent_of_the_mean_size": 14.0, "mean_absolute_difference_in_changes_between_members_as_percent_of_their_mean_size": 5.1}, "RPBE against rev-vdW-DF2": {"on_each_member's_sign": {"agree": 2, "disagree": 0, "too_close_to_tell": 1}, "on_each_pair's_order": {"agree": 3, "disagree": 0}, "mean_difference": -0.177, "mean_absolute_difference_as_percent_of_the_mean_size": 123.3, "mean_absolute_difference_in_changes_between_members_as_percent_of_their_mean_size": 7.7}}}, {"quantity": "the barrier, as the rise from the reactants to the highest of them, the top and the products, in eV", "methods_and_checks": ["Plane-wave PAW DFT. rev-vdW-DF2 made the structures and vibrations, from starts that learned potentials proposed, and r²SCAN+rVV10, optB88-vdW and RPBE are single points on those structures. optB88-vdW is close kin to rev-vdW-DF2, so their agreement shows little, and RPBE has no dispersion, so it binds large fragments too weakly. A star marks what is adsorbed. Each fragment is alone in its cell on a clean face, where a film that grows is crowded and rough. Energies are electronic, with no zero-point energy unless they say so. Against 15 barriers of small molecules on Ru, Rh, Ir and NiAl, derived from measurements (three are those of functionals that match molecular beams, one of them RPBE), the mean absolute error was 0.41 eV (46% of the mean size) in rev-vdW-DF2, 0.50 (55%) in r²SCAN+rVV10, 0.35 (39%) in optB88-vdW and 0.16 (18%) in RPBE. On average rev-vdW-DF2 put the 7 from the gas 0.56 eV (77%) too low, the 5 splittings on the surface 0.29 eV (31%) too low and the 3 recombinations 0.28 eV (22%) too high. In rev-vdW-DF2, 29 differences between them of over 0.2 eV (0.87 on average) were 58% off, and 86% had the right sign. So rev-vdW-DF2 missed our pass mark (0.2 eV and 25%, with differences under 50% off and 85% right in sign). RPBE met it. Trends between faces are barely tested. No measured case had a halogen, a precursor or a large ligand, or was on Mo or a silicide. In all 26 whole reactions that were checked against tabulated enthalpies (of metal halides, carbonyls and RuO₄), all four methods put the way from the gaseous precursor to the film too far uphill, by a mean 1.6 to 1.9 eV a molecule (47% to 57% of the mean size). Their spread doesn't show this error, and how it's shared among the steps is unknown."], "members": [{"member": "MnP-type RhSi(011)", "rev-vdW-DF2": 0.69, "r²SCAN+rVV10": 0.75, "optB88-vdW": 0.71, "RPBE": 0.81}, {"member": "Rh(111)", "note": "On a rigid slab the saddle has no imaginary mode, so its lowest one is left out of the rates.", "rev-vdW-DF2": 0.12, "r²SCAN+rVV10": 0.14, "optB88-vdW": 0.1, "RPBE": 0.05}, {"member": "RhAl(110)", "rev-vdW-DF2": 0.08, "r²SCAN+rVV10": 0.06, "optB88-vdW": 0.07, "RPBE": 0.07}], "agreement": {"margin": 0.05, "all methods but RPBE": {"on_each_member's_sign": {"agree": 3, "disagree": 0}, "on_each_pair's_order": {"agree": 2, "disagree": 0, "too_close_to_tell": 1}}, "all methods": {"on_each_member's_sign": {"agree": 2, "disagree": 0, "too_close_to_tell": 1}, "on_each_pair's_order": {"agree": 2, "disagree": 0, "too_close_to_tell": 1}}, "r²SCAN+rVV10 against rev-vdW-DF2": {"on_each_member's_sign": {"agree": 3, "disagree": 0}, "on_each_pair's_order": {"agree": 2, "disagree": 0, "too_close_to_tell": 1}, "mean_difference": 0.02, "mean_absolute_difference_as_percent_of_the_mean_size": 11.2, "mean_absolute_difference_in_changes_between_members_as_percent_of_their_mean_size": 13.1}, "optB88-vdW against rev-vdW-DF2": {"on_each_member's_sign": {"agree": 3, "disagree": 0}, "on_each_pair's_order": {"agree": 2, "disagree": 0, "too_close_to_tell": 1}, "mean_difference": -0.00333, "mean_absolute_difference_as_percent_of_the_mean_size": 5.6, "mean_absolute_difference_in_changes_between_members_as_percent_of_their_mean_size": 6.6}, "RPBE against rev-vdW-DF2": {"on_each_member's_sign": {"agree": 2, "disagree": 0, "too_close_to_tell": 1}, "on_each_pair's_order": {"agree": 2, "disagree": 0, "too_close_to_tell": 1}, "mean_difference": 0.0133, "mean_absolute_difference_as_percent_of_the_mean_size": 22.5, "mean_absolute_difference_in_changes_between_members_as_percent_of_their_mean_size": 31.1}}}]}